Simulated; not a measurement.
{"formula": "YNiGe3", "space_group": "Cmmm", "property": "orbital make-up of the electronic states", "method": {"name": "r²SCAN, with Löwdin's projections of the states", "program": "our DFT code", "known_error": "In our tests on 61 crystals, our DFT code and VASP agreed within 0.05 eV on a centre and 1 point on a share nine times in ten, but another choice of orbitals often changes a share by 10 to 60% of itself, and typically moves a centre by 0.1 eV, or by 0.3 for an early metal's d and 0.7 for a metal's p."}, "notes": ["Our DFT code projects the states on free atoms' orbitals, made orthogonal by Löwdin's method, and our own script averages over energy, so counts and shares are approximate.", "A shell's centre is the mean energy of the middle 80% of its filled states, over all its element's atoms, and its marks are the means around their 10% and 90% points. Its count includes its share of the bonds, so a formally empty shell has one too.", "Energies are from the Fermi level, and states are counted down to −12 eV, or −17 for Y 4d, Ge 4s and Ge 4p. A shell may have gaps between its marks, so its centre is a mean and needn't be a level. Weight in a distant band can pull a mark far out, and the centre too.", "Densities of states are of both spins, and are converged to about 5%, except beside narrow peaks and in dips. Those at the Fermi level are averaged over about 0.1 eV, so beside a steep edge they take in its tail.", "The rest of the states lies in shells that aren't named, such as most elements' outer s, or in no orbital, as between the atoms. Most metals' empty p shells aren't projected on, so their neighbours' counts and shares take in part of that weight.", "The d shell of Y is wide enough to take in part of the neighbours' states, so its weight in the filled states and at the Fermi level can be too high."], "structure": {"cell": {"a": 4.073, "b": 21.48, "c": 4.082}, "sites": [["Y", "4i", 0, 0.1685, 0], ["Ni", "4j", 0, 0.39, 0.5], ["Ge", "4i", 0, 0.4428, 0], ["Ge", "4j", 0, 0.0574, 0.5], ["Ge", "4j", 0, 0.2837, 0.5]], "relaxed_in": "r²SCAN", "starting_structure": "a calculated one from the Materials Project"}, "values": {"filled_shells": {"Y 4d": {"electrons_per_atom": 2.2, "centre_eV": -2.89, "lower_mark_eV": -8.7, "upper_mark_eV": -0.5}, "Ni 3d": {"electrons_per_atom": 8.9, "centre_eV": -2.61, "lower_mark_eV": -4.0, "upper_mark_eV": -1.3}, "Ge 4s": {"electrons_per_atom": 1.4, "centre_eV": -9.2, "lower_mark_eV": -11.8, "upper_mark_eV": -4.5}, "Ge 4p": {"electrons_per_atom": 2.8, "centre_eV": -3.76, "lower_mark_eV": -8.4, "upper_mark_eV": -1.1}}, "states_at_the_fermi_level_per_eV_per_atom": 0.25, "mean_states_per_eV_per_atom_in_ranges_from_the_fermi_level": {"−1.5 to 0 eV": 0.45, "−0.3 to 0 eV": 0.26, "0 to 0.3 eV": 0.23, "0 to 1.5 eV": 0.28}, "shares_at_the_fermi_level_percent": {"Ge 4p": 35, "Y 4d": 34, "Ni 3d": 22, "Ge 4s": 5, "the rest": 4}, "states_at_the_fermi_level_per_eV_per_atom_of_its_element": {"Y 4d": 0.42, "Ni 3d": 0.28, "Ge 4s": 0.022, "Ge 4p": 0.15}}, "ground_state": {"method": "r²SCAN", "program": "our DFT code", "energy_above_hull_meV_per_atom": 0, "magnetic_order": "none"}, "notes_on_the_results": {"notes": ["Within 1.5 eV of the Fermi level the density of states, per eV and atom and averaged over about 0.1 eV, is highest (0.70) at the lower end of that range. Within 1.5 eV of the Fermi level it is lowest (0.21) at +0.65 eV."]}, "run_times": {"this_property": ["Our DFT code, r²SCAN single point with density of states (10 atoms, 9×9×9 k-mesh, 16×16×16 k-mesh for the density of states): 38 s on 16 vCPUs (AMD EPYC)."]}}